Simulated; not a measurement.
{"formula": "HfMoFe4", "space_group": "F-43m", "property": "magnetocrystalline anisotropy and orbital moments", "method": {"name": "r²SCAN with spin–orbit coupling, by second variation with a local stand-in for r²SCAN's exchange–correlation kernel in the spins' response", "program": "dft", "known_error": "We haven't tested its orbital moments against measurements."}, "notes": ["Orbital moments are means over a site's atoms, within atomic spheres, in second variation, and positive where parallel to the atom's spin.", "The finest k-mesh has 512 points, with 57 empty bands and a smearing of 0.1 eV.", "The remaining notes are on the crystal's structure and ground state.", "r²SCAN puts the magnetic metals Cr, Fe and Co too low in energy beside many of their compounds, so one that has been made can seem unstable, most of all where that element is among its competing phases.", "r²SCAN can give a metal moments that are too large, or that the real one lacks, and can choose the wrong order."], "values": {"anisotropy_constant_MJ_per_m3": null, "spin_magnetisation_T": 1.36, "orbital_moments_μB": {"spins along a": {"Hf": -0.011, "Mo": -0.038, "Fe": 0.039}}}, "structure": {"cell": {"a": 6.917}, "sites": [["Hf", "4a", 0, 0, 0], ["Mo", "4c", 0.25, 0.25, 0.25], ["Fe", "16e", 0.6244, 0.6244, 0.6244]], "relaxed_in": "r²SCAN", "starting_structure": "a calculated one from the Alexandria database"}, "ground_state": {"method": "r²SCAN", "program": "dft", "energy_above_hull_meV_per_atom": 114, "magnetic_order": "ferromagnetic"}, "notes_on_the_results": {"notes": ["Spin–orbit coupling is added to the collinear state by second variation. In r²SCAN the spin moments within atomic spheres are Hf −0.27, Mo 0.36, Fe 2.58 μB.", "The crystal and its order are cubic, so to second order in the coupling no direction is favoured. The fourth-order constant that is left isn't calculated. In a metal it is usually some hundredths of a MJ/m³, but can be much more where an atom has a large orbital moment."]}, "run_times": {"this_property": ["r²SCAN single point with force-theorem magnetic anisotropy (6 atoms, 8×8×8 k-mesh, spin-polarised): 73 s on 4 vCPUs (Intel Xeon)."]}}